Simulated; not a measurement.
{"what": "The least recoil energy that knocks GeF₂ off a surface, as in sputtering and in the ion step of plasma atomic layer etching", "surface": "bare Ge(100), with buckled dimers (p(2×2)), then modified (added HF: 8 in the cell, or 6.3 per nm²)", "kick": "It's given to the group GeF₂, led by its Ge, along the outward normal. All its atoms get the same velocity, whereas a real collision usually hits one. Of a recoil of the Ge alone, only 66% would be the motion of the group as a whole, so its threshold could be quite different.", "series": "Other records change the material, its ending, the modifier, its coverage, the kicked atoms or the angle.", "method": "Born–Oppenheimer molecular dynamics in plane-wave PAW DFT, with r²SCAN in VASP, a cutoff of 400 eV and no dipole correction. It has a shifted 2×2 mesh, Gaussian smearing of 0.08 eV, whose free energy it follows, and the PAW files F, Ge and H.", "search": "The kicked atoms are given one common velocity, and the rest start still, at 0 K. Velocity Verlet moves them on VASP's forces, with no thermostat and a time step that keeps each move under about 0.1 Å. As bonds stretch, the electrons are solved again from spin-polarised starts, and a lower state is taken. A trial near the threshold then goes back to about where that state became the lower. The energy that it still gains is added to the outward motion of the kicked atoms and their ligands. A trial ends once the leading atom has turned back, or has come clear, with whatever it carries, by 2.5 Å more than the covalent radii's sum and at least 4 Å, or by 0.8 Å less once it's over the whole slab and pulled by under 0.2 eV/Å. One that does neither in 1.6 ps or 700 steps, or that nears the slab's next image, counts as not leaving. One that is clear counts as leaving if it has energy to spare. That is its kinetic energy along the normal, less the binding that remains and the numerical drift of the total energy, of which a hot molecule, or one with atoms that weren't kicked, is charged only its rise's share. The binding comes from the slab and the fragment calculated apart, each neutral and as it stands. Kicks are tried until one that takes it off and one that doesn't lie within 6%. That assumes that a stronger kick never does less, which can fail where the atom runs into others or can take them with it. Where that seemed likely, a weaker kick was tried too.", "limits": "This is one site and one direction, and counts only the first flight. What leaves is taken to be neutral, and the electrons stay in their lowest state that was found. Their total spin is free to change, which a real flight may be too quick for, and would then cost more. There are no vibrations, which would spread the threshold, and no spin–orbit coupling, which would lower it for a heavy open-shell atom. It isn't the ion energy at which sputtering begins, since an ion passes on only part of its energy, and that has to be turned outwards.", "check_against_measurements": "Three thresholds in r²SCAN were checked against electron-beam damage. A threshold's largest part is the energy to free an atom, which was checked by 24 elements' cohesive energies, without zero-point or spin–orbit terms. In r²SCAN those are a mean of 0.36 eV (6%) off, and the differences between elements 0.51 eV (25%), of which 94% have the right sign. The three thresholds meet the marks that were set beforehand, but those differences miss theirs, of 20%, so a comparison between elemental solids is rough. Ge's own cohesive energy is 3.89 eV, 0.8% over its sublimation enthalpy at 298 K (CODATA, 1989). Its bonds to other elements weren't checked.", "slab": "F₈Ge₅₆H₂₄, over 128 Å². The slab was cut from the bulk crystal, with 7 atomic layers and an H-capped back. The lowest 2 layers and their H are held. Of the surface before its modification: The p(2×2) buckling stands in for the real face's closely related c(4×2). The modified layer is the lowest, in r²SCAN+rVV10 in our DFT code, of those that learned potentials proposed after 19,600 trial structures. A plasma leaves a layer that is less ordered, and often thicker. Its lattice is r²SCAN+rVV10's, from our DFT code. Its free atoms were relaxed in r²SCAN in VASP, to a largest force of 0.03 eV/Å.", "threshold_in_r²SCAN": {"eV": 3.83, "between_eV": [3.723, 3.928], "found": "as the middle of those two kicks, to within 2.7%", "the_Ge_leaves_just_above_it_as": "GeF₂", "ratio_to_the_frozen_removal_energy": 1.39}, "the_kicked_atoms": {"about": "In r²SCAN, before the kick. Bonds are judged by distance, up to 1.25 times the covalent radii's sum, but none is counted between a compound's cations, and only one for an H on a non-metal. Bader's charges scatter by about 0.1 e between like atoms, and divide a bond between the host's own atoms unreliably.", "kicked_mass_Da": 110.6, "depth_of_the_Ge_under_the_highest_atom_Å": 3.38, "bonds_to_the_rest_Å": {"Ge–Ge": [2.42, 2.43]}, "bonds_within_the_group_Å": {"Ge–F": [1.76, 1.79]}, "Bader_charges_e": {"the_kicked_Ge": 1.12, "the_whole_group": -0.27, "mean_of_the_atoms_that_hold_it": {"Ge": -0.02}}, "the_slab's_gap_on_these_k_points_eV": 1.47}, "frozen_removal_energy": {"about": "The energy to take the kicked atoms far away with every atom frozen, theirs and the slab's, as single points on the r²SCAN structure. The slab and the free atoms are each neutral, and each the lowest that a few starting spins led to. The other methods start from r²SCAN's electronic states, and only rVV10 has long-range dispersion. Nothing relaxes, so it's more than a desorption energy.", "eV": {"r²SCAN": 2.75, "r²SCAN+rVV10": 2.99, "PBEsol": 2.61, "RPBE": 1.72, "HSE06": 2.67}, "the_methods": "agree that it costs energy", "spread_eV": 1.27, "spread_%_of_r²SCAN's": 46.4, "moments_in_r²SCAN_μB": {"free GeF₂": 0, "the slab that is left": 0.0}}, "trials_in_r²SCAN": [{"kick_eV": 3.723, "outcome": "the Ge turned back", "after_fs": 237, "steps_calculated": 158, "highest_rise_of_the_group's_centre_Å": 1.91, "gained_by_changes_of_spin_state_eV": 0.01, "drift_of_the_total_energy_%_of_the_kick": 1.1}, {"kick_eV": 3.928, "outcome": "GeF₂ leaves", "after_fs": 574, "steps_calculated": 383, "highest_rise_of_the_group's_centre_Å": 4.59, "kinetic_energy_along_the_normal_eV": 0.17, "binding_that_remains_eV": 0.04, "spare_eV": 0.07, "drift_of_the_total_energy_%_of_the_kick": 1.7}, {"kick_eV": 4.144, "outcome": "GeF₂ leaves", "after_fs": 463, "steps_calculated": 309, "highest_rise_of_the_group's_centre_Å": 5.21, "kinetic_energy_along_the_normal_eV": 0.49, "binding_that_remains_eV": 0.03, "spare_eV": 0.43, "drift_of_the_total_energy_%_of_the_kick": 0.8}], "the_slowest_flight_that_left": {"about": "In r²SCAN, after the kick of 3.928 eV. The rise, the kinetic energy and the pull are along the normal, for the centre of mass of the kicked atoms with any ligands that hung on them, less any that have broken away. Their moment is that within the PAW spheres, which hold only part of it.", "columns": ["fs", "rise_Å", "kinetic_energy_eV", "the_cell's_potential_energy_eV", "pull_back_eV_per_Å", "moment_μB"], "rows": [[20.8, 0.53, 3.25, 0.65, 2.27, 0.0], [43.3, 1.01, 2.04, 1.62, 2.57, 0.0], [76.3, 1.51, 0.81, 2.61, 2.21, 0.0], [142.3, 2.0, 0.14, 3.34, 0.42, 0.0], [239.8, 2.51, 0.23, 3.12, -0.21, 0.0], [314.8, 3.01, 0.26, 2.53, 0.03, 0.0], [391.3, 3.51, 0.23, 2.82, 0.07, 0.0], [470.8, 4.0, 0.2, 2.84, 0.11, 0.0], [557.8, 4.5, 0.18, 2.9, 0.04, 0.0]], "hardest_pull_eV_per_Å": 2.63, "at_a_rise_of_Å": 0.89, "as_GeF₂_comes_clear": {"angle_from_the_normal_deg": 19, "kinetic_energy_of_its_sideways_motion_eV": 0.02, "kinetic_energy_of_its_rotation_and_vibration_eV": 0.21, "kinetic_energy_of_the_slab_eV": 0.75, "largest_move_of_an_atom_of_the_slab_Å": 2.48}}, "tests_of_the_method": {"The frozen removal energy in r²SCAN on a Γ-centred 3×3 mesh": {"eV": 2.74, "difference_eV": 0.0, "difference_%": -0.1}}, "structure": {"about": "In Å, with atoms counted from 0.", "cell": [[11.313, 0.0, 0.0], [0.0, 11.313, 0.0], [0.0, 0.0, 26.5]], "symbols": ["Ge", "Ge", "Ge", "Ge", "Ge", "Ge", "Ge", "Ge", "Ge", "Ge", "Ge", "Ge", "Ge", "Ge", "Ge", "Ge", "H", "H", "H", "H", "H", "H", "H", "H", "H", "H", "H", "H", "H", "H", "H", "H", "Ge", "Ge", "Ge", "Ge", "Ge", "Ge", "Ge", "Ge", "Ge", "Ge", "Ge", "Ge", "Ge", "Ge", "Ge", "Ge", "Ge", "Ge", "Ge", "Ge", "Ge", "Ge", "Ge", "Ge", "Ge", "Ge", "Ge", "Ge", "Ge", "Ge", "Ge", "Ge", "Ge", "Ge", "Ge", "Ge", "Ge", "Ge", "Ge", "H", "H", "F", "F", "H", "F", "F", "H", "Ge", "F", "H", "F", "H", "F", "H", "F", "H"], "positions": [[8.485, 5.657, 2.938], [0.0, 8.485, 2.938], [8.485, 0.0, 2.938], [0.0, 2.828, 2.938], [2.828, 5.657, 2.938], [5.657, 8.485, 2.938], [2.828, 0.0, 2.938], [5.657, 2.828, 2.938], [9.899, 4.243, 4.352], [1.414, 7.071, 4.352], [9.899, 9.899, 4.352], [1.414, 1.414, 4.352], [4.243, 4.243, 4.352], [7.071, 7.071, 4.352], [4.243, 9.899, 4.352], [7.071, 1.414, 4.352], [7.63, 4.815, 2.007], [9.34, 6.498, 2.007], [0.842, 9.34, 2.007], [10.472, 7.63, 2.007], [7.648, 10.459, 2.0], [9.322, 0.855, 2.0], [10.459, 1.992, 2.0], [0.855, 3.665, 2.0], [1.992, 4.802, 2.0], [3.665, 6.511, 2.0], [4.802, 7.648, 2.0], [6.511, 9.322, 2.0], [1.974, 10.472, 2.007], [3.683, 0.842, 2.007], [4.815, 1.974, 2.007], [6.498, 3.683, 2.007], [0.018, 5.652, 5.756], [11.291, 0.023, 5.773], [1.422, 4.26, 7.22], [1.415, 9.897, 7.112], [2.798, 5.625, 8.747], [2.798, -0.026, 8.533], [4.279, 4.141, 10.075], [4.233, 10.013, 10.059], [6.251, 5.081, 11.169], [5.16, 0.544, 11.352], [2.854, -2.857, 5.776], [14.126, -8.477, 5.768], [4.229, -4.253, 7.295], [4.229, 1.4, 7.142], [5.671, -2.805, 8.706], [5.646, -8.479, 8.497], [7.163, -4.292, 10.001], [6.99, 1.482, 10.029], [8.981, -3.371, 11.339], [8.005, -8.009, 11.291], [-5.658, -0.01, 5.757], [5.631, -5.633, 5.776], [-4.262, -1.419, 7.205], [-4.246, 4.241, 7.11], [-2.89, -0.005, 8.673], [-2.811, -5.658, 8.472], [-1.471, -1.53, 9.976], [-1.482, 4.333, 10.047], [0.058, -0.08, 11.173], [-0.578, -5.138, 11.385], [-2.808, 2.808, 5.771], [8.48, -2.814, 5.766], [-1.413, 1.42, 7.276], [-1.384, 7.086, 7.132], [0.01, 2.892, 8.696], [0.044, -2.812, 8.54], [1.527, 1.462, 10.011], [1.293, 7.066, 10.1], [3.383, 2.289, 11.388], [5.566, 0.132, 12.779], [8.331, -8.337, 12.758], [-0.76, 0.702, 12.529], [1.185, -1.205, 11.994], [3.653, 6.497, 14.524], [4.99, -4.253, 14.399], [2.317, 5.217, 12.281], [-5.872, -4.842, 13.763], [2.986, -2.982, 11.335], [2.838, 5.956, 14.549], [2.508, 5.511, 13.187], [4.335, -4.189, 11.383], [2.977, 2.626, 12.828], [6.041, 5.451, 12.956], [-0.257, -5.503, 12.84], [2.839, -2.86, 13.074], [8.561, -2.927, 12.753]], "held_atoms": [0, 1, 2, 3, 4, 5, 6, 7, 8, 9, 10, 11, 12, 13, 14, 15, 16, 17, 18, 19, 20, 21, 22, 23, 24, 25, 26, 27, 28, 29, 30, 31], "kicked_atoms": [60, 73, 74], "direction_of_the_kick": [0, 0, 1], "moves_of_over_0.2_Å_by_the_end_of_the_trial_at_3.928_eV": {"Ge 39": [0.02, -0.03, -0.29], "Ge 41": [-0.14, -0.03, -0.19], "Ge 50": [0.24, 0.33, -0.14], "Ge 58": [0.5, 0.44, 0.03], "Ge 60": [-0.36, 0.79, 5.17], "Ge 61": [0.06, 0.16, -0.2], "Ge 68": [-0.44, -0.49, 0.02], "Ge 69": [0.06, 0.03, -0.25], "Ge 70": [-0.31, -0.21, -0.18], "H 71": [-0.2, -0.1, -0.19], "F 73": [0.15, -0.4, 2.12], "F 74": [-3.05, 2.56, 4.86], "H 75": [-0.43, -0.11, 0.29], "F 76": [-0.28, -0.66, 0.48], "F 77": [0.1, 0.27, 0.03], "H 78": [-0.3, -0.45, 0.33], "Ge 79": [-0.31, 0.36, -0.23], "F 80": [-0.56, 0.3, 0.13], "H 81": [-0.22, 0.3, 0.02], "F 82": [-1.13, 1.18, 1.36], "H 83": [-0.14, -0.14, -0.15], "H 85": [0.11, 0.21, -0.19], "F 86": [-1.4, 1.43, -1.46], "H 87": [0.25, 0.16, -0.08]}}, "run_times": ["r²SCAN relaxation in VASP (88 atoms): 749 s on 32 vCPUs (AMD EPYC).", "single point in VASP (r²SCAN), 6 runs (85 to 88 atoms): 145 to 536 s each on 32 vCPUs (AMD EPYC).", "single points of a free atom or molecule in VASP, in several spin states (r²SCAN), 3 runs (3 atoms): 50 to 206 s each on 16 vCPUs (AMD EPYC, Intel Xeon).", "a leg of a r²SCAN trajectory in VASP, 10 runs (88 atoms): 509 to 4,773 s each on 32 vCPUs (AMD EPYC, Intel Xeon).", "single points in VASP (r²SCAN, r²SCAN+rVV10, PBEsol, RPBE), 2 runs (85 to 88 atoms): 329 to 432 s each on 32 vCPUs (AMD EPYC).", "single points of a free atom or molecule in VASP, in several spin states (r²SCAN, r²SCAN+rVV10, PBEsol, RPBE) (3 atoms): 89 s on 16 vCPUs (Intel Xeon).", "r²SCAN single point in VASP, with Bader's charges by critic2 (88 atoms): 180 s on 32 vCPUs (AMD EPYC).", "single points in VASP (r²SCAN, HSE06), 2 runs (85 to 88 atoms): 1,254 to 2,700 s each on 32 vCPUs (AMD EPYC).", "single points of a free atom or molecule in VASP, in several spin states (r²SCAN, HSE06) (3 atoms): 92 s on 16 vCPUs (Intel Xeon)."]}